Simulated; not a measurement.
{"formula": "SrCaTi2Ge2O10", "space_group": "P2_1", "property": "lattice thermal conductivity", "of": {"temperature_K": 300}, "method": {"name": "the phonons' Boltzmann equation with three-phonon, four-phonon and isotope scattering, and wave-like tunnelling between branches, on forces from r²SCAN", "program": "The DFT code, phono3py 4.13 and FourPhonon 1.3, with our own scripts for the force constants", "known_error": "In our test of r²SCAN near 300 K on 44 crystals that are bonded in three dimensions, it lay typically 13% above single crystals' measured values and 50% above polycrystals', and one in ten was off by a factor of 2."}, "notes": ["Sr and Ca are ordered here on sites with like surroundings, over which a real sample may mix them at random. The conductivity is the ordered model's. Scattering by disorder is left out, so the disordered alloy's may be several times lower, above all where it mixes unlike masses.", "The conductivity is a mean over directions, for the perfect lattice as it is at 0 K, whether or not that survives to this temperature.", "The force constants were fitted to the forces in 142 randomly displaced supercells, with Born charges found by perturbation theory with r²SCAN.", "The strongest bonds set the cubic forces' share, which says little of a loosely held atom.", "The carriers' medians are weighted by the heat that each mode carries, and that of the free path needn't be the product of the other two. These medians follow whichever modes still carry the heat, so more scattering can raise them.", "Branches are counted from the lowest at each wavevector.", "The phonons' mesh has 175 wavevectors, and a listed mode's share of the heat is that of all its equivalent wavevectors together. The modes nearest Γ also stand for the longer waves that the mesh misses, so their shares, and those of the lowest frequencies, depend on the mesh.", "Tunnelling between branches is in the conductivity, and is left out of the shares of the heat and of the medians.", "Wavevectors q are in the reciprocal axes of the conventional cell.", "The remaining notes are on the crystal's structure and ground state.", "In a wide-gap oxide of Ti, V, Nb, Ta, Mo or W, the gap in r²SCAN is typically 0 to 15% below the measured edge of absorption, by our tests."], "structure": {"cell": {"a": 6.735, "b": 8.977, "c": 7.19, "beta": 113.66}, "sites": [["Sr", "2a", 0.248, 0, 0.0056], ["Ca", "2a", 0.2493, 0.3458, 0.5018], ["Ti", "2a", 0.2441, 0.6729, 0.7568], ["Ti", "2a", 0.2561, 0.6686, 0.2636], ["Ge", "2a", 0.2511, 0.356, 0.001], ["Ge", "2a", 0.2507, 0.9876, 0.5023], ["O", "2a", 0.05, 0.2383, 0.8344], ["O", "2a", 0.0655, 0.1117, 0.3301], ["O", "2a", 0.1388, 0.8773, 0.6378], ["O", "2a", 0.1596, 0.4618, 0.1558], ["O", "2a", 0.25, 0.604, 0.5], ["O", "2a", 0.2499, 0.7288, 0.9998], ["O", "2a", 0.3424, 0.4627, 0.8467], ["O", "2a", 0.3625, 0.876, 0.3674], ["O", "2a", 0.4363, 0.1136, 0.6704], ["O", "2a", 0.4502, 0.2372, 0.167]], "relaxed_in": "r²SCAN", "starting_structure": "a calculated one from the Materials Project"}, "values": {"conductivity_W_per_m_K": 3.3, "conductivity_by_axis_W_per_m_K": {"a": 3.4, "b": 3.3, "c": 2.9}, "principal_conductivities_W_per_m_K": [2.9, 3.3, 3.7], "isotopically_pure_conductivity_W_per_m_K": 3.3, "conductivity_in_100_nm_grains_W_per_m_K": 2.7, "conductivity_by_axis_within_one_100_nm_grain_W_per_m_K": {"a": 2.8, "b": 2.5, "c": 2.6}, "frequency_below_which_heat_is_carried_in_100_nm_grains_cm-1": {"50%": 82, "90%": 379}, "percent_of_heat_by_the_lowest_three_branches_in_100_nm_grains": 45, "lattice_thermal_diffusivity_mm2_per_s": 1.3, "isochoric_heat_capacity_MJ_per_m3_K": 2.5, "heat_carriers": {"median_free_path_nm": 16, "median_speed_km_per_s": 3.1, "median_lifetime_ps": 4.6, "percent_of_heat_capacity_that_carries_half_the_heat": 0.71}, "frequency_below_which_heat_is_carried_cm-1": {"50%": 65, "90%": 324}, "percent_of_heat_by_frequency_cm-1": {"0 to 100": 69, "100 to 200": 15, "200 to 300": 5, "300 to 400": 4, "400 to 500": 2, "500 to 600": 3, "over 600": 2}, "percent_of_heat_by_branch": {"1": 15, "2": 25, "3": 11, "4": 13, "5": 4, "6": 2, "7 to 96": 30}, "modes_that_carry_the_most_heat": [{"branch": 4, "at": "q = (0, 1/5, 0)", "equivalent_wavevectors": 2, "frequency_cm-1": 58, "speed_km_per_s": 7.6, "lifetime_ps": 17, "percent_of_heat": 7.7}, {"branch": 2, "at": "q = (1/7, 0, 0)", "equivalent_wavevectors": 2, "frequency_cm-1": 32, "speed_km_per_s": 4.0, "lifetime_ps": 35, "percent_of_heat": 4.4}, {"branch": 2, "at": "q = (0, 1/5, 0)", "equivalent_wavevectors": 2, "frequency_cm-1": 30, "speed_km_per_s": 3.8, "lifetime_ps": 34, "percent_of_heat": 3.9}, {"branch": 2, "at": "q = (1/7, 0, −1/5)", "equivalent_wavevectors": 2, "frequency_cm-1": 37, "speed_km_per_s": 4.6, "lifetime_ps": 16, "percent_of_heat": 3.4}, {"branch": 1, "at": "q = (1/7, 0, 0)", "equivalent_wavevectors": 2, "frequency_cm-1": 24, "speed_km_per_s": 3.0, "lifetime_ps": 43, "percent_of_heat": 3.1}, {"branch": 2, "at": "q = (0, 0, 1/5)", "equivalent_wavevectors": 2, "frequency_cm-1": 42, "speed_km_per_s": 4.6, "lifetime_ps": 14, "percent_of_heat": 2.9}, {"branch": 2, "at": "q = (1/7, 1/5, 0)", "equivalent_wavevectors": 4, "frequency_cm-1": 48, "speed_km_per_s": 4.2, "lifetime_ps": 11, "percent_of_heat": 2.7}, {"branch": 2, "at": "q = (0, 1/5, 1/5)", "equivalent_wavevectors": 4, "frequency_cm-1": 52, "speed_km_per_s": 3.7, "lifetime_ps": 8.6, "percent_of_heat": 1.8}], "heat_capacity_weighted_anharmonic_linewidth_percent_of_frequency": 2.8, "cubic_forces_at_classical_thermal_displacements_percent_of_harmonic": 15, "four_phonon_percent_of_heat_carrying_phonons_scattering": 6, "tunnelling_percent_of_conductivity": 24}, "ground_state": {"method": "r²SCAN", "program": "dft", "energy_above_hull_meV_per_atom": 0, "magnetic_order": "none"}, "notes_on_the_results": {"notes": ["The direction of the lowest principal value lies 13° from c.", "The conductivity would be 6% higher without four-phonon scattering, and unchanged in the relaxation-time approximation.", "Our own correction for the longest sound waves, which phono3py's mesh samples poorly, gives 13% of the conductivity.", "The grains' walls are taken to scatter every phonon. The conductivity in grains includes 0.80 W/(m K) of tunnelling, which was calculated again with the walls' scattering added to the modes' widths. The values by axis within one grain include tunnelling.", "Tunnelling isn't calculated again for the mean values without four-phonon scattering and with one isotope of each element, but is held at 0.80 W/(m K).", "By the fitted force constants, the lowest optical mode at Γ is 54 cm⁻¹, with 77% of its kinetic energy on Sr and 11% on O; and the lowest mode of the waves that double the cell, at q = (0, 1/2, 0), is 35 cm⁻¹, moving the atoms mostly along c, with 48% of its kinetic energy on Sr, 20% on O, 14% on Ge and 12% on Ti. Under 40 cm⁻¹ the fit can be off by tens of cm⁻¹, and can hide a weak instability. A mode can be low because its atoms are heavy, so these shares needn't show which atom is held most loosely.", "A separate calculation of its harmonic spectrum, by frozen waves, found no imaginary mode at its own wavevectors."]}, "run_times": {"this_property": ["Drawing of randomly displaced supercells: 8 s on 4 vCPUs (Intel Xeon).", "r²SCAN single point, 25 runs: from 10 s (128 atoms, 2 k-points) to 44 s (160 atoms, 4 k-points) on 16 vCPUs, summing to 8.2 min.", "r²SCAN single point, 115 runs: from 16 s (96 atoms, 2 k-points) to 4.2 min (160 atoms, 4 k-points) on 4 vCPUs, summing to 2.4 h.", "r²SCAN single point, 6 runs (160 atoms, 4 k-points): 4 s each on one H100 GPU, summing to 22 s.", "r²SCAN DFPT permittivity and Born charges with their ground state (32 atoms, 24 k-points, further k-points of its own for the field's response): 10 min on 4 vCPUs (AMD EPYC 7R43).", "phono3py and FourPhonon, phonon Boltzmann transport with three-phonon scattering and randomly sampled four-phonon processes, after a fit of force constants to given forces (32 atoms, 175 three-phonon q-points): 24 min on 32 vCPUs (AMD EPYC).", "Together these used 25 vCPU-hours and 22 s of an H100."]}}